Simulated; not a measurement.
{"formula": "TlBa2RuO6", "space_group": "C2/m", "property": "band gap", "method": {"name": "HSE06, without phonons or spin–orbit coupling", "program": "dft", "known_error": "In our one test on a magnet of a 4d or 5d metal HSE06's gap was about 2 eV wider than the measured one, and in 44 magnetic insulators of 3d metals it missed by 0.7 eV on average."}, "notes": ["Whether the gap is direct is judged in the zone of the magnetic cell, which is twice as large as the crystal's primitive cell and folds its bands.", "Spin–orbit coupling, which is left out, may change this gap.", "The remaining notes are on the crystal's structure and ground state.", "The magnetic orders were compared without spin–orbit coupling, which is strong on Ru, and can change which is lowest.", "r²SCAN can choose the wrong magnetic order, or give one to a crystal that really has none."], "caution": "Some of these results are doubtful; see the notes after them.", "structure": {"cell": {"a": 10.191, "b": 5.885, "c": 5.944, "beta": 125.48}, "sites": [["Tl", "2a", 0, 0, 0], ["Ba", "4i", 0.2494, 0, 0.7481], ["Ru", "2d", 0, 0.5, 0.5], ["O", "4i", 0.2663, 0, 0.2196], ["O", "8j", 0.0245, 0.2654, 0.2925]], "relaxed_in": "r²SCAN", "starting_structure": "a calculated one, made by putting other elements into a structure from the Materials Project or the Crystallography Open Database and relaxing it with the learned potential PET-OMat"}, "values": {"band_gap_eV": 1.7, "gap_type": "indirect", "least_direct_gap_eV": 1.75, "band_gap_with_spin_orbit_eV": null}, "ground_state": {"method": "r²SCAN", "program": "dft", "energy_above_hull_meV_per_atom": 0, "band_gap_eV": 0.59, "band_gap_with_spin_orbit_eV": 0.59, "magnetic_order": "antiferromagnetic"}, "notes_on_the_results": {"notes": ["HSE06 can hold up moments and open a false gap in a compound of a 4d or 5d metal that is really a metal, as many ruthenates and molybdates are.", "HSE06 with spin–orbit coupling isn't set up here for magnets. The change that the coupling makes in r²SCAN would leave a gap of 1.70 eV, but what it does to this partly filled shell there needn't hold in HSE06."]}, "run_times": {"this_property": ["HSE06 single point with band energies (20 atoms, 24 k-points, bands at 4 k-points, spin-polarised): 56 s on 16 vCPUs (Intel Xeon)."]}}